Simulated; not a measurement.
{"formula": "Ca3Al2As4", "space_group": "Pnnm", "property": "orbital make-up of the electronic states", "method": {"name": "r²SCAN, with Löwdin's projections of the states", "program": "our DFT code", "known_error": "In our tests on 61 crystals, our DFT code and VASP agreed within 0.05 eV on a centre and 1 point on a share nine times in ten, but another choice of orbitals often changes a share by 10 to 60% of itself, and typically moves a centre by 0.1 eV, or by 0.3 for an early metal's d and 0.7 for a metal's p."}, "notes": ["Our DFT code projects the states on free atoms' orbitals, made orthogonal by Löwdin's method, and our own script averages over energy, so counts and shares are approximate.", "A shell's centre is the mean energy of the middle 80% of its filled states, over all its element's atoms, and its marks are the means around their 10% and 90% points. Its count includes its share of the bonds, so a formally empty shell has one too.", "Energies are from the valence-band top, and states are counted down to −17 eV. A shell may have gaps between its marks, so its centre is a mean and needn't be a level. Weight in a distant band can pull a mark far out, and the centre too.", "The shares of the highest filled and the lowest empty state are means over any states that are degenerate with them. Those within 0.3 eV can differ, since a flatter band nearby can outweigh that state.", "The rest of the states lies in shells that aren't named, such as most elements' outer s, or in no orbital, as between the atoms. Most metals' empty p shells aren't projected on, so their neighbours' counts and shares take in part of that weight.", "The empty d shell of Ca is projected on for the shares, and not for the counts.", "The d shell of Ca is wide enough to take in part of the neighbours' states, so its weight in the filled states can be too high.", "The remaining notes are on the crystal's structure and ground state.", "The gap in r²SCAN is typically 20 to 30% too narrow, by our tests."], "values": {"filled_shells": {"Al 3p": {"electrons_per_atom": 1.9, "centre_eV": null, "lower_mark_eV": null, "upper_mark_eV": -1.8}, "As 4s": {"electrons_per_atom": 1.6, "centre_eV": -10.4, "lower_mark_eV": -11.3, "upper_mark_eV": -6.7}, "As 4p": {"electrons_per_atom": 4.5, "centre_eV": -2.13, "lower_mark_eV": -4.5, "upper_mark_eV": -0.8}}, "shares_within_0.3_eV_of_the_valence_band_top_percent": {"As 4p": 89, "Ca 3d": 7, "Al 3p": 1, "the rest": 2}, "shares_within_0.3_eV_of_the_conduction_band_bottom_percent": {"Ca 3d": 43, "Al 3p": 16, "As 4p": 11, "As 4s": 7, "the rest": 24}, "shares_of_the_highest_filled_state_percent": {"As 4p": 95, "Ca 3d": 2, "the rest": 2}, "shares_of_the_lowest_empty_state_percent": {"Ca 3d": 47, "Al 3p": 11, "As 4p": 11, "As 4s": 5, "the rest": 25}}, "structure": {"cell": {"a": 6.719, "b": 15.662, "c": 4.123}, "sites": [["Ca", "2a", 0, 0, 0], ["Ca", "4g", 0.2898, 0.1995, 0], ["Al", "4g", 0.1247, 0.4177, 0], ["As", "4g", 0.2387, 0.5679, 0], ["As", "4g", 0.2556, 0.8376, 0]], "relaxed_in": "r²SCAN", "starting_structure": "a calculated one from the Alexandria database"}, "ground_state": {"method": "r²SCAN", "program": "our DFT code", "energy_above_hull_meV_per_atom": 0, "magnetic_order": "none"}, "notes_on_the_results": {"notes": ["Part of Al 3p lies far down, among the s bands, which pull its lower mark down to −10.6 eV, and can pull its centre too, which comes out at −4.98 eV, so neither is given as a value."]}, "run_times": {"this_property": ["Our DFT code, r²SCAN single point with density of states, 2 runs (18 atoms, 72 k-points, 504-point k-mesh for the density of states): 42 to 43 s each on 16 vCPUs (AMD EPYC).", "Of these, the runs added for the analysis of the shells (methods run: r²SCAN) used 11 vCPU-minutes.", "Of these, the runs added for the analysis of the band edges (methods run: r²SCAN) used 11 vCPU-minutes.", "A calculation may also rest on runs that weren't added for it."]}}